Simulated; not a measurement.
{"subject": "A step of wet etching: the Si–O bond of Si(OH)F₂–OSiH₃, attacked in water by water, helped by NH₃, with 3 further water molecules", "context": "The cluster is a free molecule that stands for one site of SiO₂, with no lattice to hold it. The etchant is met in ammonia and the SC-1 clean. Clusters and etchants are crossed systematically, so this needn't be a workable etch, and one step's rate isn't a film's etch rate.", "cluster_smiles": "O[Si:1](F)(F)[O:2][SiH3]", "etchant_smiles": "[OH2:3].N", "numbered_atoms": "1 is the centre, 2 leaves it, and 3 or an atom like it attacks. Protons on N, O, S and halogens are free to move, so the names are of the starting forms.", "total_charge": 0, "method": {"search": "A learned potential (OrbMol-v2), with a correction for the solvent that we fitted to DFT, searched at random for the complexes, intermediates and saddles, with protons passing directly or by way of the other molecules. It kept only paths on which the named etchant breaks the named bond, though a water may bind the centre too, and which leave the cluster's other bonds whole. So an attack by another of the molecules, on another bond or on a capping group may be faster. Most of that search ran on a quicker network that we taught to copy the potential, which then refined the lowest. All structures are closed shells, so no path by way of radicals, or of the solid's own electrons and holes, was searched.", "structures_and_vibrations": "B3LYP-D4 in PySCF, in a C-PCM continuum of water with SMD's radii (but at least 2 Å for metals), then converged the lowest candidates, followed each saddle downhill to both its ends by relaxations in short steps, and gave the vibrations, by differences of its forces. Its basis is def2-SVP on H to F, and def2-TZVP on heavier atoms without the main groups' f functions, with diffuse functions on N, chalcogens and halogens. Every structure, vibration and energy here is from DFT or beyond. ", "energies": "Final energies are single points by PySCF, in the def2-TZVPD basis with density fitting, in SMD's continuum of water at 25 °C, with SMD18's radii for Br and I and at least 2 Å for each metal. Elements past Kr have def2's scalar-relativistic core potentials, and there is no other relativity, no spin–orbit coupling and no counterpoise correction. The second continuum is C-PCM, with 1.2 times the van der Waals radii (1.32 Å for H, and at least 2.4 Å for metals) and no surface tensions. The values in a vacuum are on the same structures. There most ions with two or more negative charges don't bind their last electrons, which only the basis holds in. CCSD(T) is a composite estimate of its basis limit in a vacuum, with ωB97M-V's solvation energy added: Hartree–Fock in quadruple zeta, MP2's correlation extrapolated from triple and quadruple zeta (both by PySCF), and Psi4's DLPNO-CCSD(T) less its local MP2 in triple zeta, with its normal cut-offs, but for a tight one on pairs and looser ones on triples. The bases are jun-cc-pV(n+d)Z for H, B to F and Al to Cl, cc-pwCVnZ for the d block, and aug-cc-pwCVnZ less its highest diffuse shell for the heavier p block, with core potentials from Cu on. The d block's outer cores and the heavier p block's d shells are correlated, and other cores are frozen. On 14 small reactions of ours, the local approximation was 0.014 eV (0.6% of their mean size) from canonical CCSD(T) on average, and at most 0.04 eV (3%), and bound every complex a little too weakly.", "charges_and_bond_orders": "Charges, Wiberg's bond orders (both in intrinsic atomic orbitals) and frontier levels are ωB97M-V's in SMD. Atoms are numbered by their lines in that point's own structure, and angles are in degrees.", "free_energies": "A free energy adds to each method's energy the zero-point and thermal terms of a rigid rotor and harmonic oscillator, with Grimme's free-rotor entropy for soft modes, at 1 mol/L. Each state is the lowest arrangement that was found for it, with no symmetry number or entropy of conformers, so values are for one bond. Changes of conformer and of hydrogen bonds, the moves of protons away from an intermediate's centre or within the reactants' and products' complexes, and a metal's uptake of water are all taken to be fast.", "barriers_and_rates": "The barrier is the largest rise in free energy along the path, from the separate reactants, their complex, or any intermediate that is reached before that rise's top. B3LYP-D4, with estimated thermal terms, judges which minima off the path are so reached. But where such a minimum seemed deep enough to raise the barrier, and its way in lay within about 30 kJ/mol of that top, ωB97M-V at 25 °C settles it for all methods. Every method's barrier is along the path that is lowest by ωB97M-V, which needn't be its own lowest. Rates are Eyring's, with no tunnelling or recrossing. The continuum is that of pure water at 25 °C at every temperature, which is a rough stand-in for a hot or concentrated bath, and its own entropy is counted in the energy. Bringing molecules together costs a gas's entropy here, so a barrier from the separate reactants probably grows too fast with temperature, by roughly 15 kJ/mol in 100 K, and these rates give no reliable activation energy."}, "known_errors": "These calculations missed their check against measurements, in every method. On 31 measured rates of molecules in water, ωB97M-V's barriers are 13 kJ/mol (17%) off on average, which is over a hundredfold in rate. It orders 49 of 53 clearly different pairs of molecules' rates rightly, but its differences are about as far off as the measured ones are large. Against 19 etch rates of Si, Ge and their compounds, each taken as one site's barrier, it's 27 kJ/mol (30%) off, and orders only 16 of 21 clear pairs rightly, so it doesn't predict selectivities. Its 22 activation energies are 30 kJ/mol (51%) too low on average. No molecule tested an oxidation, fluoride's attack on Si, or any bond of Si or Ge but Si–O, and nothing tested HfO₂, ZrO₂, a low-k film or any III–V compound but AlN. For Si–O bonds, ωB97M-V's barriers are 13 kJ/mol (19%) too high on average for four methylsiloxanes with H₃O⁺ and OH⁻, but 30 (30%) too low against six etch rates of silica. Water's own path also runs in such a bath, so a barrier above water's doesn't mean that this etchant slows the step. In our own tests, three new searches in place of the one, with an earlier and less thorough way of following them up, moved 102 barriers by 4 kJ/mol (6%) on average, 13 of them by over 10, and by at most 26. Converging and vibrating the structures again in a triple-zeta basis on every atom moved 21 smaller cases' barriers by 1.2 kJ/mol (1.4%) on average, and by at most 4. The forces leave out the grid's response. Adding it, on a finer grid, moved 34 structures' free energies by 0.3 kJ/mol on average (0.4% of a typical barrier), and by at most 3.", "separate_reactants": {"about": "The zero of every level is the cluster alone at 1 mol/L, and the etchant together with its waters at 1 mol/L, each in the continuum.", "cluster": {"centre": "Si2", "centre's_charge": 2.09, "centre's_neighbours": [{"atoms": "Si2–O5", "group": "O(Si), which leaves", "length_ang": 1.585, "bond_order": 0.78, "charge": -1.02, "hydrogen_bonds_accepted": 0}, {"atoms": "Si2–O1", "group": "OH", "length_ang": 1.609, "bond_order": 0.79, "charge": -0.91, "hydrogen_bonds_accepted": 0, "angle_from_the_leaving_atom": 111}, {"atoms": "Si2–F3", "group": "F", "length_ang": 1.598, "bond_order": 0.64, "charge": -0.58, "hydrogen_bonds_accepted": 0, "angle_from_the_leaving_atom": 110}, {"atoms": "Si2–F4", "group": "F", "length_ang": 1.598, "bond_order": 0.64, "charge": -0.58, "hydrogen_bonds_accepted": 0, "angle_from_the_leaving_atom": 110}], "highest_filled_eV": -11.554, "lowest_empty_eV": 0.622, "imaginary_modes_counted_as_real_per_cm": ["61i"]}, "etchant_with_its_waters": {"molecules": "NH₃ + 4 H₂O", "highest_filled_eV": -10.638, "imaginary_modes_counted_as_real_per_cm": ["34i"]}}, "mechanism": "associative: the centre takes a new group, and the bond breaks afterwards", "lowest_path_found": [{"point": "the reactants' complex", "molecules": "Si₂H₃O₂F₂⁻ + NH₄⁺ + 4 H₂O", "free_energy_at_25_C_kJ_per_mol": {"ωB97M-V": -3.9, "PBE0-D3(BJ)": -12.2, "r²SCAN-D4": -12.1, "LC-ωPBE-D3(BJ)": -7.4, "ωB97M-V in C-PCM": -1.2}, "energy_without_thermal_terms_by_ωB97M-V_kJ_per_mol": -69.8, "centre": "Si2", "centre's_charge": 2.0, "centre's_neighbours": [{"atoms": "Si2–O5", "group": "O(Si), which leaves", "length_ang": 1.623, "bond_order": 0.72, "charge": -1.03, "hydrogen_bonds_accepted": 0}, {"atoms": "Si2–O1", "group": "O", "length_ang": 1.566, "bond_order": 0.99, "charge": -1.05, "hydrogen_bonds_accepted": 3, "angle_from_the_leaving_atom": 116}, {"atoms": "Si2–F3", "group": "F", "length_ang": 1.616, "bond_order": 0.61, "charge": -0.59, "hydrogen_bonds_accepted": 0, "angle_from_the_leaving_atom": 106}, {"atoms": "Si2–F4", "group": "F", "length_ang": 1.615, "bond_order": 0.61, "charge": -0.59, "hydrogen_bonds_accepted": 0, "angle_from_the_leaving_atom": 106}]}, {"point": "saddle 1", "what": "Between the two ends of its descents, Si2–O7 forms and H17 moves from O7 to N8.", "unstable_mode_per_cm": "159i", "that_mode_mostly_changes": ["Si2–O7"], "free_energy_at_25_C_kJ_per_mol": {"ωB97M-V": 33.1, "PBE0-D3(BJ)": 36.1, "r²SCAN-D4": 28.2, "LC-ωPBE-D3(BJ)": 37.2, "ωB97M-V in C-PCM": 34.5}, "energy_without_thermal_terms_by_ωB97M-V_kJ_per_mol": -34.9, "centre": "Si2", "centre's_charge": 2.0, "centre's_neighbours": [{"atoms": "Si2–O5", "group": "O(Si), which leaves", "length_ang": 1.618, "bond_order": 0.72, "charge": -1.02, "hydrogen_bonds_accepted": 0}, {"atoms": "Si2–O1", "group": "OH", "length_ang": 1.616, "bond_order": 0.8, "charge": -0.92, "hydrogen_bonds_accepted": 0, "angle_from_the_leaving_atom": 123}, {"atoms": "Si2–F3", "group": "F", "length_ang": 1.642, "bond_order": 0.57, "charge": -0.62, "hydrogen_bonds_accepted": 0, "angle_from_the_leaving_atom": 99}, {"atoms": "Si2–F4", "group": "F", "length_ang": 1.615, "bond_order": 0.61, "charge": -0.59, "hydrogen_bonds_accepted": 0, "angle_from_the_leaving_atom": 115}, {"atoms": "Si2–O7", "group": "OH₂", "length_ang": 2.289, "bond_order": 0.22, "charge": -0.73, "hydrogen_bonds_accepted": 1, "angle_from_the_leaving_atom": 83}], "other_changing_bonds": [{"atoms": "O7–H17", "length_ang": 1.024, "bond_order": 0.67}]}, {"point": "intermediate 1", "what": "an adduct", "molecules": "Si₂H₅O₃F₂⁻ + NH₄⁺ + 3 H₂O", "free_energy_at_25_C_kJ_per_mol": {"ωB97M-V": -21.9, "PBE0-D3(BJ)": -18.7, "r²SCAN-D4": -25.5, "LC-ωPBE-D3(BJ)": -21.0, "ωB97M-V in C-PCM": -16.2}, "energy_without_thermal_terms_by_ωB97M-V_kJ_per_mol": -102.6, "centre": "Si2", "centre's_charge": 1.95, "centre's_neighbours": [{"atoms": "Si2–O5", "group": "O(Si), which leaves", "length_ang": 1.662, "bond_order": 0.68, "charge": -1.03, "hydrogen_bonds_accepted": 0}, {"atoms": "Si2–O1", "group": "OH", "length_ang": 1.682, "bond_order": 0.68, "charge": -0.89, "hydrogen_bonds_accepted": 1, "angle_from_the_leaving_atom": 120}, {"atoms": "Si2–F3", "group": "F", "length_ang": 1.738, "bond_order": 0.45, "charge": -0.62, "hydrogen_bonds_accepted": 1, "angle_from_the_leaving_atom": 91}, {"atoms": "Si2–F4", "group": "F", "length_ang": 1.715, "bond_order": 0.5, "charge": -0.66, "hydrogen_bonds_accepted": 0, "angle_from_the_leaving_atom": 91}, {"atoms": "Si2–O7", "group": "OH", "length_ang": 1.681, "bond_order": 0.68, "charge": -0.89, "hydrogen_bonds_accepted": 1, "angle_from_the_leaving_atom": 120}]}, {"point": "saddle 2", "what": "Between the two ends of its descents, Si2–O5 breaks.", "unstable_mode_per_cm": "110i", "that_mode_mostly_changes": ["Si2–O5"], "free_energy_at_25_C_kJ_per_mol": {"ωB97M-V": 42.0, "PBE0-D3(BJ)": 36.9, "r²SCAN-D4": 26.7, "LC-ωPBE-D3(BJ)": 43.6, "ωB97M-V in C-PCM": 42.4}, "energy_without_thermal_terms_by_ωB97M-V_kJ_per_mol": -33.0, "centre": "Si2", "centre's_charge": 2.01, "centre's_neighbours": [{"atoms": "Si2–O5", "group": "O(Si), which leaves", "length_ang": 2.576, "bond_order": 0.14, "charge": -1.03, "hydrogen_bonds_accepted": 2}, {"atoms": "Si2–O1", "group": "OH", "length_ang": 1.62, "bond_order": 0.78, "charge": -0.9, "hydrogen_bonds_accepted": 1, "angle_from_the_leaving_atom": 83}, {"atoms": "Si2–F3", "group": "F", "length_ang": 1.608, "bond_order": 0.62, "charge": -0.57, "hydrogen_bonds_accepted": 0, "angle_from_the_leaving_atom": 77}, {"atoms": "Si2–F4", "group": "F", "length_ang": 1.626, "bond_order": 0.59, "charge": -0.61, "hydrogen_bonds_accepted": 0, "angle_from_the_leaving_atom": 175}, {"atoms": "Si2–O10", "group": "OH", "length_ang": 1.614, "bond_order": 0.8, "charge": -0.92, "hydrogen_bonds_accepted": 0, "angle_from_the_leaving_atom": 82}]}, {"point": "the products' complex", "molecules": "SiHO₂F₂⁻ + SiH₄O + NH₄⁺ + 3 H₂O", "free_energy_at_25_C_kJ_per_mol": {"ωB97M-V": 7.4, "PBE0-D3(BJ)": -3.3, "r²SCAN-D4": -6.6, "LC-ωPBE-D3(BJ)": 5.0, "ωB97M-V in C-PCM": 12.1}, "energy_without_thermal_terms_by_ωB97M-V_kJ_per_mol": -62.2, "centre": "Si2", "centre's_charge": 1.99, "centre's_neighbours": [{"atoms": "Si2–O5", "group": "OH(Si), which leaves", "length_ang": 3.603, "bond_order": 0, "charge": -0.91, "hydrogen_bonds_accepted": 2}, {"atoms": "Si2–O1", "group": "O", "length_ang": 1.57, "bond_order": 0.98, "charge": -1.07, "hydrogen_bonds_accepted": 2}, {"atoms": "Si2–F3", "group": "F", "length_ang": 1.618, "bond_order": 0.6, "charge": -0.6, "hydrogen_bonds_accepted": 0}, {"atoms": "Si2–F4", "group": "F", "length_ang": 1.623, "bond_order": 0.6, "charge": -0.6, "hydrogen_bonds_accepted": 0}, {"atoms": "Si2–O11", "group": "OH", "length_ang": 1.625, "bond_order": 0.77, "charge": -0.95, "hydrogen_bonds_accepted": 0}]}], "barrier": {"at_25_C_kJ_per_mol": {"ωB97M-V": 63.9, "PBE0-D3(BJ)": 55.6, "r²SCAN-D4": 52.2, "LC-ωPBE-D3(BJ)": 64.5, "ωB97M-V in C-PCM": 58.6}, "range_over_the_methods_kJ_per_mol": 12.3, "that_range_as_percent_of_ωB97M-V's_barrier": 19, "by_ωB97M-V_it_runs": "from intermediate 1 to saddle 2", "its_parts_by_ωB97M-V_kJ_per_mol": {"energy_in_a_vacuum": 75.5, "the_continuum": -5.9, "zero_point_energy": -7.6, "thermal_enthalpy": -2.1, "minus_T_times_entropy": 4.0}, "the_same_rise_by_the_structures'_B3LYP-D4_kJ_per_mol": 51.9}, "rates": [{"celsius": 25, "barrier_by_ωB97M-V_kJ_per_mol": 63.9, "log10_of_the_rate_per_second_with_1_mol_per_L_of_etchant": {"ωB97M-V": 1.6, "PBE0-D3(BJ)": 3.1, "r²SCAN-D4": 3.6, "LC-ωPBE-D3(BJ)": 1.5, "ωB97M-V in C-PCM": 2.5}, "log10_of_the_dilute_rate_constant_from_the_separate_reactants_by_ωB97M-V_L_per_mol_s": 5.4}, {"celsius": 80, "barrier_by_ωB97M-V_kJ_per_mol": 64.5, "log10_of_the_rate_per_second_with_1_mol_per_L_of_etchant": {"ωB97M-V": 3.3, "PBE0-D3(BJ)": 4.5, "r²SCAN-D4": 5.0, "LC-ωPBE-D3(BJ)": 3.2, "ωB97M-V in C-PCM": 4.1}}], "another_path": {"mechanism": "associative: the centre takes a new group, and the bond breaks afterwards", "points": ["the reactants' complex", "saddle 1", "intermediate 1", {"point": "saddle 3", "what": "Between the two ends of its descents, H17 moves from O7 to O5.", "unstable_mode_per_cm": "517i", "that_mode_mostly_changes": ["O5–H17", "O7–H17"], "free_energy_at_25_C_kJ_per_mol": {"ωB97M-V": 44.6, "PBE0-D3(BJ)": 41.1, "r²SCAN-D4": 31.9, "LC-ωPBE-D3(BJ)": 40.9, "ωB97M-V in C-PCM": 49.7}, "energy_without_thermal_terms_by_ωB97M-V_kJ_per_mol": -16.2, "centre": "Si2", "centre's_charge": 1.95, "centre's_neighbours": [{"atoms": "Si2–O5", "group": "O(Si), which leaves", "length_ang": 1.835, "bond_order": 0.44, "charge": -0.92, "hydrogen_bonds_accepted": 1}, {"atoms": "Si2–O1", "group": "OH", "length_ang": 1.676, "bond_order": 0.68, "charge": -0.88, "hydrogen_bonds_accepted": 1, "angle_from_the_leaving_atom": 88}, {"atoms": "Si2–F3", "group": "F", "length_ang": 1.65, "bond_order": 0.57, "charge": -0.6, "hydrogen_bonds_accepted": 0, "angle_from_the_leaving_atom": 87}, {"atoms": "Si2–F4", "group": "F", "length_ang": 1.703, "bond_order": 0.52, "charge": -0.65, "hydrogen_bonds_accepted": 0, "angle_from_the_leaving_atom": 176}, {"atoms": "Si2–O9", "group": "OH", "length_ang": 1.638, "bond_order": 0.78, "charge": -0.96, "hydrogen_bonds_accepted": 0, "angle_from_the_leaving_atom": 89}], "other_changing_bonds": [{"atoms": "O5–H17", "length_ang": 1.216, "bond_order": 0.4}, {"atoms": "O7–H17", "length_ang": 1.198, "bond_order": 0.43}]}, {"point": "intermediate 2", "what": "an adduct", "molecules": "Si₂H₆O₃F₂ + NH₃ + 3 H₂O", "free_energy_at_25_C_kJ_per_mol": {"ωB97M-V": 42.3, "PBE0-D3(BJ)": 42.9, "r²SCAN-D4": 34.2, "LC-ωPBE-D3(BJ)": 43.8, "ωB97M-V in C-PCM": 46.8}, "energy_without_thermal_terms_by_ωB97M-V_kJ_per_mol": -24.4, "centre": "Si2", "centre's_charge": 1.96, "centre's_neighbours": [{"atoms": "Si2–O5", "group": "OH(Si), which leaves", "length_ang": 2.001, "bond_order": 0.33, "charge": -0.86, "hydrogen_bonds_accepted": 0}, {"atoms": "Si2–O1", "group": "OH", "length_ang": 1.638, "bond_order": 0.76, "charge": -0.93, "hydrogen_bonds_accepted": 0, "angle_from_the_leaving_atom": 89}, {"atoms": "Si2–F3", "group": "F", "length_ang": 1.639, "bond_order": 0.57, "charge": -0.59, "hydrogen_bonds_accepted": 0, "angle_from_the_leaving_atom": 82}, {"atoms": "Si2–F4", "group": "F", "length_ang": 1.671, "bond_order": 0.54, "charge": -0.64, "hydrogen_bonds_accepted": 0, "angle_from_the_leaving_atom": 173}, {"atoms": "Si2–O9", "group": "OH", "length_ang": 1.637, "bond_order": 0.76, "charge": -0.93, "hydrogen_bonds_accepted": 1, "angle_from_the_leaving_atom": 86}]}, {"point": "saddle 4", "what": "Between the two ends of its descents, Si2–O5 breaks and H21 moves from O9 to N8.", "unstable_mode_per_cm": "113i", "that_mode_mostly_changes": ["Si2–O5"], "free_energy_at_25_C_kJ_per_mol": {"ωB97M-V": 41.1, "PBE0-D3(BJ)": 42.1, "r²SCAN-D4": 33.2, "LC-ωPBE-D3(BJ)": 43.8, "ωB97M-V in C-PCM": 44.8}, "energy_without_thermal_terms_by_ωB97M-V_kJ_per_mol": -23.7, "note": "By ωB97M-V, with the thermal terms, it lies under a neighbouring minimum, and so is no barrier from that side.", "centre": "Si2", "centre's_charge": 1.98, "centre's_neighbours": [{"atoms": "Si2–O5", "group": "OH(Si), which leaves", "length_ang": 2.144, "bond_order": 0.26, "charge": -0.86, "hydrogen_bonds_accepted": 0}, {"atoms": "Si2–O1", "group": "OH", "length_ang": 1.629, "bond_order": 0.78, "charge": -0.92, "hydrogen_bonds_accepted": 0, "angle_from_the_leaving_atom": 87}, {"atoms": "Si2–F3", "group": "F", "length_ang": 1.63, "bond_order": 0.59, "charge": -0.58, "hydrogen_bonds_accepted": 0, "angle_from_the_leaving_atom": 80}, {"atoms": "Si2–F4", "group": "F", "length_ang": 1.656, "bond_order": 0.56, "charge": -0.63, "hydrogen_bonds_accepted": 0, "angle_from_the_leaving_atom": 173}, {"atoms": "Si2–O9", "group": "OH", "length_ang": 1.627, "bond_order": 0.77, "charge": -0.93, "hydrogen_bonds_accepted": 1, "angle_from_the_leaving_atom": 84}], "other_changing_bonds": [{"atoms": "N8–H21", "length_ang": 1.591, "bond_order": 0.21}, {"atoms": "O9–H21", "length_ang": 1.041, "bond_order": 0.63}]}, "the products' complex"], "barrier_at_25_C_kJ_per_mol": {"ωB97M-V": 66.4, "PBE0-D3(BJ)": 61.6, "r²SCAN-D4": 59.7, "LC-ωPBE-D3(BJ)": 64.8, "ωB97M-V in C-PCM": 65.9}}, "net_reaction": {"about": "That bond's reaction with the neutral reagent, between separate molecules in the continuum with no explicit water, each at 1 mol/L but for water, which is pure. Against eight measured equilibria, ωB97M-V's net reactions are 28 kJ/mol (109%) too favourable for the four in which HF replaces a borate's OH, and 6 (47%) off on average for the rest.", "smiles": "O + O[Si](F)(F)O[SiH3] >> O[SiH3] + O[Si](O)(F)F", "free_energy_at_25_C_kJ_per_mol": {"ωB97M-V": 1.2, "PBE0-D3(BJ)": 1.5, "r²SCAN-D4": 0.1, "LC-ωPBE-D3(BJ)": 3.1, "CCSD(T)": 3.9, "ωB97M-V in C-PCM": 1.9}, "energy_without_thermal_terms_by_ωB97M-V_kJ_per_mol": 16.8}, "other_saddles_or_held_points": {"about": "These are the structures' own B3LYP-D4 energies, with no thermal terms, above the reactants' complex. None is on the paths above.", "list": [{"between": ["the reactants' complex", "an adduct"], "is_a_saddle": true, "energy_kJ_per_mol": 46.2, "changing_bonds_ang": ["Si–O 2.26"]}, {"between": ["intermediate 1", "an adduct"], "is_a_saddle": true, "energy_kJ_per_mol": 46.8, "changing_bonds_ang": ["O–H 1.16", "N–H 1.45", "O–H 1.26", "O–H 1.10"]}]}, "starts_in_the_search": 10427, "series": ["Si–OSiH₃, with OH or F on the centre, in which what changes is the number of F groups on the centre", "Si(OH)F₂–OSiH₃ with each etchant"], "structures_ang": {"the separate cluster": ["O -1.799 0.250 1.042", "Si -0.204 0.268 1.256", "F 0.288 1.692 1.790", "F 0.234 -0.749 2.408", "O 0.548 -0.094 -0.092", "Si 0.784 -0.392 -1.704", "H -2.414 0.453 1.764", "H -0.520 -0.711 -2.328", "H 1.712 -1.537 -1.819", "H 1.371 0.819 -2.318"], "the reactants' complex": ["O -1.039 0.521 0.404", "Si -2.018 -0.150 1.425", "F -3.338 -0.769 0.728", "F -2.657 0.893 2.480", "O -1.387 -1.347 2.322", "Si -0.005 -2.231 2.532", "O 1.445 1.213 1.180", "N 0.339 -0.792 -1.595", "O 0.080 1.400 -3.421", "O 2.852 -0.673 -0.210", "O -1.438 2.444 -1.396", "H -1.317 1.758 -0.681", "H -0.366 -3.448 3.291", "H 0.561 -2.600 1.214", "H 0.983 -1.433 3.295", "H 0.508 0.981 0.932", "H 1.482 1.118 2.143", "H -0.254 -0.390 -0.823", "H 0.300 -0.134 -2.400", "H 1.316 -0.865 -1.242", "H -0.491 1.850 -2.747", "H -0.481 1.304 -4.205", "H 3.576 -0.231 -0.679", "H 2.435 0.034 0.346", "H -0.007 -1.714 -1.872", "H -1.082 3.265 -1.022"], "saddle 1": ["O -2.121 -1.001 0.620", "Si -1.055 -0.533 1.741", "F -1.816 -1.188 3.040", "F -1.128 0.992 2.271", "O 0.391 -1.237 1.919", "Si 1.696 -2.008 1.275", "O 0.005 0.540 0.019", "N 2.036 1.939 1.068", "O 0.608 -0.914 -2.225", "O -1.925 2.006 -1.311", "O -2.093 -0.643 -2.071", "H -2.034 -0.836 -0.351", "H 2.637 -1.028 0.687", "H 2.365 -2.738 2.376", "H 1.252 -2.963 0.234", "H -0.605 1.184 -0.415", "H 0.776 1.093 0.403", "H 1.834 2.935 1.180", "H 2.891 1.873 0.510", "H 2.265 1.579 1.998", "H 0.537 -0.366 -1.404", "H 1.074 -0.355 -2.865", "H -1.612 2.589 -2.019", "H -2.147 1.158 -1.755", "H -2.667 -1.233 -2.582", "H -1.162 -0.843 -2.342"], "intermediate 1": ["O -1.197 -0.253 -1.754", "Si 0.444 -0.620 -1.721", "F 0.303 -0.729 0.008", "F 0.555 -0.460 -3.424", "O 0.939 -2.205 -1.807", "Si 1.206 -3.395 -0.701", "O 1.583 0.594 -1.492", "N -1.782 1.811 0.109", "O 0.976 2.584 0.360", "O 0.737 0.541 2.347", "O -1.982 0.774 2.769", "H -1.538 -0.092 -2.646", "H 2.274 -3.017 0.258", "H -0.028 -3.728 0.051", "H 1.646 -4.595 -1.454", "H 1.257 1.930 -0.321", "H 1.932 0.954 -2.320", "H -1.718 1.039 -0.588", "H -2.490 2.492 -0.178", "H -2.014 1.422 1.049", "H 1.049 2.080 1.195", "H -0.844 2.264 0.170", "H 1.381 0.114 2.932", "H 0.694 -0.017 1.541", "H -2.375 -0.108 2.850", "H -1.007 0.620 2.766"], "saddle 2": ["O 0.580 1.591 0.930", "Si -0.943 1.285 1.392", "F -2.070 2.201 0.701", "F -0.940 1.992 2.856", "O -1.111 0.304 -0.985", "Si -2.384 0.710 -1.897", "O -0.712 -2.045 -0.067", "N 2.081 -1.582 -0.072", "O 1.340 0.758 -1.503", "O -1.402 -0.208 1.799", "O 2.505 -0.013 2.274", "H 0.910 1.361 0.021", "H -3.688 0.474 -1.207", "H -2.430 -0.092 -3.160", "H -2.366 2.143 -2.317", "H -0.907 -1.198 -0.598", "H -1.307 -2.733 -0.399", "H 2.308 -1.162 0.855", "H 2.763 -2.305 -0.318", "H 2.081 -0.820 -0.775", "H 1.502 1.411 -2.199", "H 0.339 0.567 -1.496", "H 1.864 0.648 1.938", "H -1.242 -0.964 1.180", "H 2.110 -0.347 3.094", "H 1.117 -1.979 -0.046"], "the products' complex": ["O -0.556 -1.568 -0.618", "Si -1.608 -1.067 -1.670", "F -2.081 -2.235 -2.686", "F -3.008 -0.660 -0.956", "O -0.148 -0.317 1.537", "Si -0.219 -1.106 2.986", "O -1.325 2.074 0.866", "N 2.035 0.767 0.006", "O 0.046 2.217 -1.452", "O 1.994 -1.684 -1.386", "O -1.188 0.150 -2.662", "H -0.338 -0.852 0.667", "H 0.110 -0.117 4.040", "H 0.758 -2.224 3.031", "H -1.577 -1.657 3.231", "H -2.271 1.906 0.736", "H -0.952 1.214 1.175", "H 2.233 -0.107 -0.534", "H -0.716 0.933 -2.273", "H 2.901 1.190 0.351", "H -0.511 2.297 -0.631", "H 0.041 3.089 -1.874", "H 2.420 -2.444 -0.962", "H 1.032 -1.733 -1.116", "H 1.515 1.431 -0.601", "H 1.412 0.504 0.792"], "saddle 3": ["O 1.577 0.223 -0.512", "Si 0.587 1.247 0.372", "F 0.301 2.733 -0.285", "F 1.918 1.892 1.218", "O -0.824 0.643 -0.633", "Si -1.490 1.328 -2.002", "O -1.750 -1.474 0.061", "N 0.912 0.979 4.182", "O -0.210 0.764 1.719", "O -0.786 -3.092 -1.699", "O 1.160 -1.462 -2.600", "H 2.513 0.272 -0.268", "H -0.426 1.691 -2.964", "H -2.295 2.522 -1.660", "H -2.369 0.289 -2.587", "H -1.374 -2.178 -0.577", "H -1.284 -0.419 -0.260", "H 1.055 1.954 4.460", "H 1.828 0.527 4.231", "H 0.335 0.550 4.910", "H 0.252 0.870 2.613", "H -1.432 -1.693 0.953", "H -0.355 -3.886 -1.347", "H -0.051 -2.536 -2.079", "H 0.915 -0.937 -3.377", "H 1.292 -0.807 -1.870"], "intermediate 2": ["O 1.790 -0.312 -0.707", "Si 1.013 0.947 -0.003", "F 0.974 2.375 -0.808", "F 2.353 1.423 0.875", "O -0.574 0.576 -1.165", "Si -1.195 1.547 -2.390", "O -1.546 -1.745 -0.918", "N 0.860 1.222 3.737", "O 0.002 0.746 1.269", "O 0.732 -2.259 -2.398", "O -1.036 -1.757 1.751", "H 1.331 -0.902 -1.342", "H -0.154 1.807 -3.406", "H -1.701 2.814 -1.822", "H -2.307 0.772 -2.985", "H -0.811 -2.197 -1.387", "H -1.015 -0.358 -1.040", "H 0.126 1.070 4.433", "H 1.189 2.183 3.861", "H 1.640 0.612 3.994", "H 0.378 0.947 2.207", "H -1.411 -1.921 0.048", "H 1.303 -3.044 -2.407", "H 0.592 -2.038 -3.333", "H -1.834 -1.674 2.295", "H -0.701 -0.834 1.640"], "saddle 4": ["O 1.779 -0.299 -0.711", "Si 1.071 0.950 0.059", "F 0.982 2.361 -0.750", "F 2.418 1.399 0.913", "O -0.653 0.582 -1.162", "Si -1.171 1.499 -2.461", "O -1.617 -1.791 -0.886", "N 0.840 1.239 3.754", "O 0.041 0.729 1.300", "O 0.672 -2.172 -2.418", "O -0.950 -1.802 1.765", "H 1.291 -0.873 -1.343", "H -0.064 1.685 -3.425", "H -1.660 2.812 -1.989", "H -2.276 0.747 -3.101", "H -0.875 -2.196 -1.382", "H -1.091 -0.332 -1.028", "H 0.091 1.098 4.436", "H 1.166 2.202 3.868", "H 1.614 0.633 4.037", "H 0.391 0.945 2.256", "H -1.424 -1.953 0.071", "H 1.255 -2.946 -2.476", "H 0.515 -1.907 -3.339", "H -1.716 -1.739 2.355", "H -0.629 -0.874 1.657"]}, "run_times": ["search by a learned potential (OrbMol-v2) plus a model of solvation (26 atoms): 685 s on 32 vCPUs (AMD EPYC).", "convergence of saddles, with the descents to their ends, by B3LYP-D4 in C-PCM water, in PySCF, 6 runs (26 atoms): 344 to 765 s each on 8 vCPUs (AMD EPYC).", "relaxation of the lowest candidates by B3LYP-D4 in C-PCM water, in PySCF, 5 runs (26 atoms): 44 to 554 s each on 8 vCPUs (AMD EPYC).", "vibrations by B3LYP-D4 in C-PCM water, in PySCF, 8 runs (26 atoms): 597 to 921 s each on 16 vCPUs (AMD EPYC, Intel Xeon).", "search by a learned potential (OrbMol-v2) plus a model of solvation, 4 runs (3 to 10 atoms): 10 to 237 s each on 4 vCPUs (AMD EPYC, Intel Xeon).", "relaxation of the lowest candidates by B3LYP-D4 in C-PCM water, in PySCF, 5 runs (3 to 16 atoms): 17 to 294 s each on 4 vCPUs (AMD EPYC).", "vibrations by B3LYP-D4 in C-PCM water, in PySCF, 5 runs (3 to 16 atoms): 7 to 267 s each on 4 vCPUs (AMD EPYC, Intel Xeon).", "search by a learned potential (OrbMol-v2) plus a model of solvation (16 atoms): 433 s on 16 vCPUs (AMD EPYC).", "def2-TZVPD single points in PySCF, in four functionals in SMD water, and in ωB97M-V also in C-PCM and a vacuum, 13 runs (3 to 26 atoms): 18 to 921 s each on 4 vCPUs (AMD EPYC, Intel Xeon)."]}